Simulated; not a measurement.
{"reaction": "Si(nPr)Cl3 + HF → SiFCl3 + C3H8", "what": "Exchange of nPr in trichloro(propyl)silane with HF, in the gas", "ligands": {"nPr": "propyl"}, "about": "Each species is calculated as one uncharged molecule in vacuum, in its lowest form found, whatever its form in a real solid, liquid or vapour. Molecules are chosen to fill series, and some have never been made.", "series": ["Exchange of X in SiCl3X with HF, in the gas", "Exchange of nPr in Si(nPr)Cl3 with a co-reactant, in the gas"], "method": {"program": "The DFT code, in Gaussian basis sets, with all electrons and scalar relativity (X2C).", "structures": "Shapes, conformers and spins were searched with the learned potential OrbMol-v2. The lowest few of each spin were then relaxed in PBE0-D3(BJ), which also gave the harmonic vibrations. That used x2c-TZVPPall on C and H, and the energies' basis on other atoms.", "energies": "Single points on those structures, each with a search for lower electronic states, in x2c-TZVPPall (quadruple zeta from K on) with added diffuse functions, and with no counterpoise correction. Open shells are unrestricted, and so is a singlet where that lowers it. Each species has the spin that is lowest in ωB97M-V, which is the main method. ωB97M(2) is a double hybrid.", "CCSD(T)": "On restricted Hartree–Fock orbitals, in x2c-TZVPPall, plus MP2's change on going to x2c-QZVPPall with added diffuse functions. Hf to Hg instead have cc-pwCVTZ-PP and cc-pwCVQZ-PP, with core potentials. The valence is correlated, with any shells just under it, and the rest is frozen. It isn't extrapolated to a complete basis.", "thermal_terms": "An ideal gas at 1 bar, of rigid rotors with PBE0-D3(BJ)'s unscaled harmonic vibrations. The entropy of modes under about 100 cm⁻¹ is damped by Grimme's formula. Only one conformer counts, so entropies and free energies of floppy molecules are rough. All the methods share these terms, and the spin–orbit shift.", "charges_and_bond_orders": "Intrinsic charges and spin populations come from the DFT code's own form of intrinsic atomic orbitals, and bond orders are Wiberg–Mayer indices in similar orbitals.", "spin_orbit_coupling": "Only degenerate radicals' first-order lowering is counted, from their PBE0 orbitals, or for a free atom from the DFT code's built-in PBE atom."}, "check_against_measurements": "On 30 measured exchange enthalpies (nearly all the mean, per ligand, of replacing all of a centre's halides, methyls or hydrides with HF or water), ωB97M-V is off by a mean of 5 kJ/mol (11%), and passes the marks that were set beforehand. Its changes between like molecules are 19% off, and 58 of the 58 clear ones have the right sign. The other methods' mean errors are PBE0-D3(BJ) 15% on 32, r²SCAN-D4 10% on 32, ωB97M(2) 9.7%, CCSD(T) 7.6%. Cases that the two ωB97M functionals were probably fitted to don't count for those.", "check_of_the_search": "Of 139 random reactions that were searched again, with 2.5 times the effort and other random starts, 0 of 263 species and 2 of 32 saddles came out over 4 kJ/mol lower. The largest fall in a barrier was 41 kJ/mol (13%). The reaction enthalpies moved by a mean of 0.1 kJ/mol (0.04%). That leaves out 1 whose repeat hadn't ended.", "products_less_reactants": {"enthalpy_at_298_K_kJ_per_mol": {"ωB97M-V": -117.0, "PBE0-D3(BJ)": -107.2, "r²SCAN-D4": -123.8, "ωB97M(2)": -116.6, "CCSD(T)": -118.9}, "agreement": "The 5 values agree on its sign. They span 17 kJ/mol, or 14% of ωB97M-V's.", "its_parts_kJ_per_mol": {"ωB97M-V electronic energy": -119.5, "spin–orbit shift": 0.0, "PBE0-D3(BJ) zero-point energy": 6.9, "heating to 298 K": -4.3}, "PBE0-D3(BJ)_entropy_at_298_K_J_per_mol_K": 14, "ωB97M-V_Gibbs_energy_at_1_bar_kJ_per_mol": {"298 K": -121, "500 K": -126, "700 K": -130}, "D3(BJ)_dispersion's_part_of_PBE0's_value_kJ_per_mol": 10.9}, "barrier": {"path": "One step, in the reactant's spin, in which one molecule of the co-reactant binds to the centre, and passes a hydrogen to the leaving ligand's donor atom. No other mechanism was searched, and one may be faster. Any complex of the two reactants isn't calculated here. Where a Lewis acid meets a base such as NH3 or H2O, the barrier from their complex can be higher by 100 kJ/mol or more.", "search": "It's the lowest found in 24 tries with the learned potential OrbMol-v2, refined in PBE0-D3(BJ). Only the potential's own saddle, which lies close by, was followed downhill to both sides.", "check_against_measurements": "This kind of step is unchecked, as the check had no such case. A check on 9 measured activation energies (of β-hydride elimination from alkyls of B, Al and Ga, and of the decay of SiH4, Si2H6 and GeH4) missed its marks, as only 5 gave a saddle in PBE0. With ωB97M-V added for such saddles, 9 of the same cases give one, and ωB97M-V is off by a mean of 10 kJ/mol (6.3%), and most on Si2H6, whose saddle lies under its products. Its changes between like molecules are 83% off, and too few are clear for a verdict.", "from_the_separate_reactants_to_the_saddle_without_tunnelling": {"enthalpy_at_298_K_kJ_per_mol": {"ωB97M-V": 165.2, "PBE0-D3(BJ)": 159.9, "r²SCAN-D4": 149.4, "ωB97M(2)": 175.0, "CCSD(T)": 179.7}, "agreement": "The 5 values agree on its sign. They span 30 kJ/mol, or 18% of ωB97M-V's.", "its_parts_kJ_per_mol": {"ωB97M-V electronic energy": 173.4, "spin–orbit shift": 0.0, "PBE0-D3(BJ) zero-point energy": -2.2, "heating to 298 K": -6.0}, "PBE0-D3(BJ)_entropy_at_298_K_J_per_mol_K": -152, "ωB97M-V_Gibbs_energy_at_1_bar_kJ_per_mol": {"298 K": 211, "500 K": 242, "700 K": 273}, "D3(BJ)_dispersion's_part_of_PBE0's_value_kJ_per_mol": -9.1}, "saddle_in_PBE0-D3(BJ)": {"imaginary_wavenumber_cm⁻¹": 927, "breaking": [{"bond": "F–H", "length_Å": 1.229, "order": 0.28}, {"bond": "Si–C", "length_Å": 2.085, "order": 0.49}], "forming": [{"bond": "C–H", "length_Å": 1.307, "order": 0.41}, {"bond": "Si–F", "length_Å": 1.869, "order": 0.33}], "moving_hydrogen's_intrinsic_charge_e": 0.37, "centre's_intrinsic_charge_e": 1.26, "atoms_Å": "Si 0.000 0.000 0.000; C 1.463 -2.456 -2.334; C -0.001 -2.096 -2.146; C -0.216 -0.594 -1.987; H 1.583 -3.533 -2.453; H 1.879 -1.976 -3.224; H 2.063 -2.148 -1.476; H -0.411 -2.617 -1.280; H -0.582 -2.435 -3.007; H 0.226 -0.088 -2.872; H -1.255 -0.267 -2.034; Cl -0.660 1.868 0.497; Cl -1.746 -1.061 0.510; Cl 1.286 -1.011 1.228; F 1.484 0.789 -0.817; H 0.788 0.149 -1.602"}}, "rates": {"method": "Transition-state theory for this one path, with no tunnelling or recrossing, for a free precursor molecule in 100 Pa of the co-reactant. It's capped where the step or its reverse would outrun the collisions of hard spheres 5 Å across. Where the two bind by over about 90 kJ/mol, most of the precursor can be held as their complex, and reacts more slowly than this. It's the forward rate alone, in the high-pressure limit, so a small molecule at a reactor's pressure can be far slower, and a surface far faster. The rates aren't checked against measurements, and an error of 10 kJ/mol changes one 8-fold at 300 °C. The methods share their entropies, whose error can be tenfold too, and isn't in the spread.", "200 °C": {"log10_of_the_rate_per_s": {"ωB97M-V": -16.2, "PBE0-D3(BJ)": -15.6, "r²SCAN-D4": -14.5, "ωB97M(2)": -17.3, "CCSD(T)": -17.8}, "spread_across_methods_in_powers_of_ten": 3.3, "in_ωB97M-V": {"set_by": "the saddle", "ΔH_kJ_per_mol": 164, "log10_of_the_prefactor_of_exp(−ΔH/RT)_per_s": 1.9}}, "300 °C": {"log10_of_the_rate_per_s": {"ωB97M-V": -13.0, "PBE0-D3(BJ)": -12.5, "r²SCAN-D4": -11.5, "ωB97M(2)": -13.9, "CCSD(T)": -14.3}, "spread_across_methods_in_powers_of_ten": 2.8, "in_ωB97M-V": {"set_by": "the saddle", "ΔH_kJ_per_mol": 164, "log10_of_the_prefactor_of_exp(−ΔH/RT)_per_s": 2.0}}, "400 °C": {"log10_of_the_rate_per_s": {"ωB97M-V": -10.7, "PBE0-D3(BJ)": -10.3, "r²SCAN-D4": -9.4, "ωB97M(2)": -11.4, "CCSD(T)": -11.8}, "spread_across_methods_in_powers_of_ten": 2.4, "in_ωB97M-V": {"set_by": "the saddle", "ΔH_kJ_per_mol": 165, "log10_of_the_prefactor_of_exp(−ΔH/RT)_per_s": 2.1}}}, "species": [{"species": "Si(nPr)Cl3", "name": "trichloro(propyl)silane", "formula": "C3H7Cl3Si", "spin": "singlet", "starts_relaxed": {"by the learned potential": 24, "by DFT, until clearly higher": 2}, "in_PBE0-D3(BJ)": {"bonds_to_the_centre": [{"ligand": "nPr", "count": 1, "distances_Å": {"Si–C": 1.847}, "bond_order": 0.86, "relaxed_force_constant_N_per_m": 302, "ligand's_intrinsic_charge_e": -0.23}, {"ligand": "Cl", "count": 3, "distances_Å": {"Si–Cl": 2.042}, "bond_order": 0.89, "relaxed_force_constant_N_per_m": 283, "ligand's_intrinsic_charge_e": -0.31}], "angles_degrees": {"C–Si–Cl": [111], "Cl–Si–Cl": [108]}, "centre's_charge_e": {"intrinsic": 1.16, "Bader": 2.9}, "dipole_moment_D": 2.25, "highest_filled_level_eV": -8.91, "orbital_gap_eV": 8.52, "zero_point_energy_kJ_per_mol": 262.5, "entropy_at_298_K_J_per_mol_K": 413, "strongest_harmonic_infrared_bands_[cm⁻¹,km/mol]": [[575, 118], [599, 177], [702, 54], [762, 57], [3123, 61]], "atoms_Å": "Si 0.000 0.000 0.000; C -4.211 0.076 0.107; C -2.777 0.085 0.608; C -1.768 -0.021 -0.533; H -4.396 0.916 -0.566; H -4.429 -0.843 -0.441; H -4.919 0.148 0.935; H -2.591 1.002 1.175; H -2.624 -0.742 1.307; H -1.919 -0.945 -1.101; H -1.896 0.804 -1.242; Cl 0.439 1.728 0.996; Cl 1.237 -0.137 -1.617; Cl 0.404 -1.565 1.248"}}, {"species": "HF", "name": "hydrogen fluoride", "formula": "HF", "smiles": "F", "spin": "singlet"}, {"species": "SiFCl3", "name": "trichlorofluorosilane", "formula": "Cl3FSi", "spin": "singlet", "starts_relaxed": {"by the learned potential": 16, "by DFT, until clearly higher": 3}, "in_PBE0-D3(BJ)": {"bonds_to_the_centre": [{"ligand": "F", "count": 1, "distances_Å": {"Si–F": 1.575}, "bond_order": 0.66, "relaxed_force_constant_N_per_m": 575, "ligand's_intrinsic_charge_e": -0.54}, {"ligand": "Cl", "count": 3, "distances_Å": {"Si–Cl": 2.014}, "bond_order": 0.93, "relaxed_force_constant_N_per_m": 320, "ligand's_intrinsic_charge_e": -0.28}], "angles_degrees": {"Cl–Si–Cl": [111], "Cl–Si–F": [108]}, "centre's_charge_e": {"intrinsic": 1.4, "Bader": 3.07}, "dipole_moment_D": 0.56, "highest_filled_level_eV": -9.64, "orbital_gap_eV": 8.96, "zero_point_energy_kJ_per_mol": 22.6, "entropy_at_298_K_J_per_mol_K": 332, "strongest_harmonic_infrared_bands_[cm⁻¹,km/mol]": [[231, 4], [274, 29], [462, 5], [638, 441], [936, 136]], "atoms_Å": "Si 0.000 0.000 0.000; F 1.144 -0.869 -0.645; Cl 0.651 1.901 0.144; Cl -0.413 -0.747 1.825; Cl -1.621 -0.102 -1.192"}}, {"species": "C3H8", "name": "propane", "formula": "C3H8", "smiles": "CCC", "spin": "singlet"}], "run_times": ["search over shapes, conformers and spins, with the learned potential OrbMol-v2, 4 runs (2 to 14 atoms): 10 to 40 s each on 4 vCPUs (AMD EPYC).", "PBE0-D3(BJ) relaxations and vibrations, in the DFT code (14 atoms): 63 s on 8 vCPUs (AMD EPYC).", "single points in four functionals, with PBE0's charges and bond orders, in the DFT code, 2 runs (14 to 16 atoms): 39 to 60 s each on 8 vCPUs (AMD EPYC).", "PBE0-D3(BJ) relaxations and vibrations, in the DFT code, 3 runs (2 to 11 atoms): 4 to 70 s each on 4 vCPUs (AMD EPYC).", "single points in four functionals, with PBE0's charges and bond orders, in the DFT code, 3 runs (2 to 11 atoms): 9 to 34 s each on 4 vCPUs (AMD EPYC).", "CCSD(T) in a triple-zeta basis, and MP2 in a quadruple-zeta one, in the DFT code, 2 runs (14 to 16 atoms): 69 to 186 s each on 16 vCPUs (AMD EPYC).", "CCSD(T) in a triple-zeta basis, and MP2 in a quadruple-zeta one, in the DFT code (2 atoms): 3 s on 4 vCPUs (AMD EPYC).", "CCSD(T) in a triple-zeta basis, and MP2 in a quadruple-zeta one, in the DFT code, 2 runs (5 to 11 atoms): 12 s each on 8 vCPUs (AMD EPYC).", "search for the saddle point, with the learned potential OrbMol-v2 (16 atoms): 288 s on 4 vCPUs (AMD EPYC).", "PBE0-D3(BJ) saddle search and vibrations, in the DFT code (16 atoms): 71 s on 8 vCPUs (AMD EPYC)."]}